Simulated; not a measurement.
{"formula": "Ca2Pt2Ag", "space_group": "Immm", "property": "optical response and colour of a metal", "method": {"name": "r²SCAN", "program": "dft", "known_error": "In our tests on 21 metals, its reflectance near 633 nm missed the measured one by 4 percentage points in the median, but by 19 to 28 in copper, TiN and AuAl₂, and in an earlier test by 38 in VN."}, "notes": ["The spectrum is that of independent particles, without local fields or spin–orbit coupling. The free electrons' damping isn't calculated, but taken as 0.1 eV. The transitions between bands are smeared by 0.1 eV, and their lifetimes, which would smooth peaks and dips, are left out.", "A reflectance is a flat surface's at normal incidence, and the colour is that of its mirror reflection in daylight. They and ε are means over polarisations. The film is free-standing and has that mean ε, and the sunlight is AM1.5G. The sphere is far smaller than the wavelength, and a value for a range is a mean over photon energy. The dip is the lowest clear local minimum from 390 to 750 nm, and its place is only rough.", "r²SCAN puts the filled d bands of Ag too high, so any transitions from them begin too low, in a true metal by some tenths of an eV.", "The lowest plasmon is taken as the first energy at which ε₁ rises through zero with an ε₂ under 2, or under 5 if that zero is sharp. The strongest peak of energy loss can lie far higher."], "values": {"unscreened_plasma_energy_of_free_electrons_eV": 4.54, "least_unscreened_plasma_energy_over_polarisations_eV": 3.77, "polarisation_of_plasmon_and_onset": "along b", "lowest_plasmon_eV": 7.82, "interband_onset_eV": null, "reflectance_percent": {"450 nm": 42, "550 nm": 46, "633 nm": 47, "650 nm": 46}, "permittivity_at_633_nm": {"ε1": -0.47, "ε2": 16}, "dip_in_reflectance": {"wavelength_nm": 690, "reflectance_percent": 43}, "interband_ε2": {"0.5 eV": 16, "0.75 eV": 21, "1 eV": 25, "1.25 eV": 13, "1.5 eV": 13, "2 eV": 15, "3 eV": 9.3, "5 eV": 6.1}, "plasmonic_quality_−ε1/ε2_at_633_nm": 0.03, "colour_CIELAB": {"L*": 73, "a*": 1, "b*": 4, "C*": 4}, "sunlight_absorbed_by_an_opaque_piece_percent": 49, "daylight_through_a_10_nm_film_percent": 36, "width_of_hyperbolic_range_eV": 0.0, "absorption_of_a_small_sphere_in_water_um2_per_um3": {"400 to 700 nm": 18, "700 to 1350 nm": 9.4}, "mean_interband_ε2_from_800_to_2500_nm": 18}, "structure": {"cell": {"a": 4.488, "b": 5.72, "c": 8.403}, "sites": [["Ca", "4i", 0, 0, 0.2989], ["Pt", "4g", 0, 0.271, 0], ["Ag", "2b", 0, 0.5, 0.5]], "relaxed_in": "r²SCAN", "starting_structure": "a calculated one, made by putting other elements into a structure from the Materials Project or the Crystallography Open Database and relaxing it with the learned potential PET-OMat"}, "ground_state": {"method": "r²SCAN", "program": "dft", "energy_above_hull_meV_per_atom": 0, "magnetic_order": "none"}, "notes_on_the_results": {"notes": ["The free electrons' plasma energy is 4.54 eV (4.2 along a, 5.5 along b and 3.8 along c). The plasmon is given for light polarised along b, where the crystal conducts best. With the transitions between bands, the lowest plasmon lies at 7.82 eV, where that polarisation's ε₁ rises through zero and ε₂, with the free electrons' part, is 1.9. By axis, the lowest plasmons are: none under 8 eV (a zero at 1.30 eV is too damped) along a, 7.82 eV along b and none under 8 eV (a zero at 1.32 eV is too damped) along c.", "Up to 8 eV, the mean ε₂ of the transitions between bands has local peaks of 28 at 0.9 eV and 15 at 1.9 eV. For light polarised along b, the ε₂ of the transitions between bands is already over 1 at 0.3 eV, the lowest energy that is looked at, so no onset is given. A clear window, in which it stays under 1 just above the plasmon, is looked for only where the plasmon lies under 5 eV.", "At 633 nm, by axis, ε is −4.7 + 24i along a, −1.7 + 17i along b and 5.0 + 6.0i along c. Depending on the polarisation, it reflects 60% along a, 53% along b and 27% along c, a contrast of 33 points.", "The absorption of a small sphere of it in water has no strong, clear peak between 0.5 and 5 eV, but rises to 90 μm² per μm³ by 5 eV. The sphere's plasmon needs ε₁ near −3.5 and a small ε₂.", "From 1.30 eV to 5.04 eV, ε₁ is negative for one polarisation and positive for another, and that is the widest of several such stretches. But to count as hyperbolic it has to be larger in size than ε₂ in both, and no such range is 0.05 eV wide. Within that stretch it comes nearest at 3.44 eV, where ε is −1.9 + 8.4i along a, −5.5 + 7.9i along b and 6.7 + 7.1i along c."]}, "run_times": {"this_property": ["r²SCAN single point with independent-particle optics (5 atoms, 576 k-points, 288-point k-mesh for the optics, 91 bands, k·p interpolation between the k-points): 57 s on 4 vCPUs (AMD EPYC)."]}}